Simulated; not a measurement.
{"formula": "Pt", "space_group": "Fm-3m", "property": "the elastic constants, and the bulk, shear and Young's moduli", "method": {"name": "small strains, starting from the crystal as relaxed in optB86b-vdW", "program": "VASP 6.6.1", "run_in": "optB86b-vdW", "as_run": ["VASP strained the relaxed crystal, in optB86b-vdW."], "in_general": "The cell is strained slightly along each independent direction, its atoms are relaxed, and the elastic constants are read from the stresses, in the ground state's own method and magnetic order. The moduli are Hill's means for a dense polycrystal at 0 K. They say how a perfect crystal gives at first, and nothing of when it yields or breaks. Our DFT code, VASP or ABINIT gives the forces and stresses, and our own scripts fit the constants to them. Outside our DFT code they also relax the atoms, and they correct VASP's stress for its cutoff."}, "notes": ["VASP strained the relaxed crystal, in optB86b-vdW."], "structure": {"cell": {"a": 3.947}, "sites": [["Pt", "4a", 0, 0, 0]], "relaxed_in": "optB86b-vdW", "starting_structure": "a measured one from the Crystallography Open Database"}, "values": {"bulk_modulus_in_GPa": 267, "shear_modulus_in_GPa": 56, "Young's_modulus_in_GPa": 156}, "notes_on_the_results": {"notes": ["Elastic constants in GPa (atoms relaxed under strains of about 2%): C₁₁ = 327, C₁₂ = 237, C₄₄ = 64.3.", "A polycrystal, by Hill's mean: bulk modulus 267 GPa, shear modulus 55.7 GPa, Young's modulus 156 GPa, Poisson's ratio 0.40."]}, "run_times": {"this_calculation": ["The learned potential PET-OMat, finite-difference Hessian to precondition DFT's relaxation, 2 runs (1 atom): 1 s each on 4 vCPUs (AMD EPYC).", "VASP, optB86b-vdW relaxation in a fixed cell for the elastic constants, 2 runs (1 atom, 29×29×29 k-mesh, 1 step): 65 to 80 s each on 16 vCPUs (AMD EPYC).", "Together these used 39 vCPU-minutes."]}}